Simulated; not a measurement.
{"formula": "Fe2HBr6", "space_group": "P-1", "property": "refractive index and optical absorption", "method": {"name": "r²SCAN+U+rVV10 by independent particles, moved to HSE06's gap, without excitons, local fields, phonons or spin–orbit coupling", "program": "dft", "known_error": "We have no test on magnets, and in our tests on 54 other crystals with direct gaps over 1.2 eV, it missed the refractive index measured below the gap by 3% on average."}, "notes": ["In a magnet one shift for all transitions is crude, and those within an ion's own shell, which colour many such crystals, are missing. Local fields would lower the index and the absorption most for light polarised perpendicular to its chains.", "The onsets share the error of HSE06's gap. In our tests on 44 magnetic insulators of 3d metals, HSE06 missed the measured gap, mostly an edge of absorption, by 0.7 eV on average, and was usually too wide.", "The remaining notes are on the crystal's structure and ground state.", "In our tests on five chlorides and bromides, the gap in r²SCAN with a U was up to 1.5 eV too narrow.", "r²SCAN+U+rVV10 can choose the wrong magnetic order, or give one to a crystal that really has none.", "With a U, an order of the d orbitals can distort a crystal far more than it really does."], "caution": "The crystal's structure or ground state is in some doubt; see the notes after the results.", "structure": {"cell": {"a": 6.718, "b": 8.725, "c": 8.884, "alpha": 84.85, "beta": 83.89, "gamma": 83.8}, "sites": [["Fe", "2i", 0.1882, 0.1292, 0.2844], ["Fe", "2i", 0.3077, 0.7203, 0.894], ["H", "2i", 0.2553, 0.7676, 0.2674], ["Br", "2i", 0.1318, 0.6354, 0.1244], ["Br", "2i", 0.1344, 0.9558, 0.7909], ["Br", "2i", 0.138, 0.293, 0.479], ["Br", "2i", 0.3585, 0.5434, 0.7165], ["Br", "2i", 0.3613, 0.8633, 0.3601], ["Br", "2i", 0.3758, 0.2097, 0.038]], "relaxed_in": "r²SCAN+U+rVV10 (U = 2.5 eV on Fe)", "starting_structure": "a calculated one from the Alexandria database"}, "values": {"refractive_index_at_long_wavelengths": 1.98, "electronic_permittivity": 3.92, "refractive_index_at_589_nm": 2.22, "refractive_index_at_589_nm_by_polarisation": {"nearly perpendicular to the bc plane": 2.11, "at 29° from b": 2.16, "at 24° from c": 2.38}, "birefringence_at_long_wavelengths": 0.185, "birefringence_at_589_nm": 0.269, "abbe_number": null, "onset_of_direct_absorption_at_1_per_μm_eV": 2.19, "onset_above_band_gap_eV": 0.1, "onset_of_direct_absorption_at_10_per_μm_eV": 3.02, "direct_absorption_at_589_nm_per_μm": 0, "efficiency_of_an_ideal_solar_cell_0.5_μm_thick_by_direct_absorption_percent": 18.2}, "ground_state": {"method": "r²SCAN+U+rVV10", "program": "dft", "energy_above_hull_meV_per_atom": 88, "magnetic_order": "antiferromagnetic", "kind_of_order_is_decided_in_this_method": false}, "notes_on_the_results": {"notes": ["Every transition is moved up by 0.59 eV, which makes the least direct gap 2.13 eV, as in HSE06. The band gap in HSE06 is 2.09 eV, and without phonons nothing is absorbed between the two.", "The transition across r²SCAN+U+rVV10's least direct gap is weak: its Kane energy 2|p|²/m is 0.01 eV, as a mean over polarisations. That is summed over the 2 transitions within about 0.03 eV of the lowest. No transition at that point up to 3.0 eV higher has a mean Kane energy of 1 eV.", "Some polarisation reaches 1 per μm at 2.13 eV, and at 2.25 eV all of them do, a spread of 0.11 eV. The first polarisation lies nearly perpendicular to the ab plane and the last at 37° from b, 56° apart.", "Up to 9 eV, the mean ε₂, smoothed by 0.1 eV, has peaks of 1.4 at 2.5 eV, 2.7 at 3.3 eV, 1.8 at 4.1 eV and 1.5 at 5.1 eV.", "The mean index rises by 0.0418 from 656 to 486 nm, for an Abbe number of 29.3, which doesn't count, since the crystal absorbs at or near those wavelengths.", "Sunlight (AM1.5G) offers 12.7 mA/cm² above the band gap of 2.09 eV, of which a film 500 nm thick on a mirror, with no reflection at its front, absorbs 11.1. With only the radiative loss of a perfect absorber with that gap, a film's efficiency would be 18.2%.", "The remaining notes are on the crystal's structure and ground state.", "The crystal's relaxation began in space group C2/c with 18 atoms in the primitive cell, and didn't keep that symmetry.", "The magnetic order is undecided, since the lowest states are too close to rank with confidence.", "The gap depends on the order: in r²SCAN+U+rVV10 and on the same k-points, another state, with a net moment of 1.0 μB per formula unit, has a gap that is 0.07 eV narrower."]}, "run_times": {"this_property": ["HSE06 single point with band energies (36 atoms, 6 k-points, bands at 7 k-points, spin-polarised): 2.4 min on 32 vCPUs (Intel Xeon).", "r²SCAN+U+rVV10 single point with independent-particle optics (36 atoms, 48 k-points, 24-point k-mesh for the optics, 371 bands, k·p interpolation between the k-points, spin-polarised): 4.3 min on 16 vCPUs (Intel Xeon).", "r²SCAN+U+rVV10 single point with independent-particle optics (36 atoms, 48 k-points, 1 k-point for the optics, 106 empty bands, spin-polarised): 5.8 min on 16 vCPUs (Intel Xeon).", "Together these used 4.0 vCPU-hours."]}}